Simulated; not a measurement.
{"formula": "RuAl", "space_group": "Pm-3m", "property": "the bulk modulus, at the volume where the RPA's energy is least", "method": {"name": "the RPA on the bulk modulus, starting from the crystal as relaxed in r²SCAN", "program": "VASP 6.6.1; our DFT code", "by_quantity": ["bulk modulus: RPA"], "in_general": "Exact exchange plus correlation in the random-phase approximation (RPA), on r²SCAN's orbitals, at five volumes, without vibrations. The ground state's own method gives the curve's shape. Against measurements listed by Goldzak et al. (2022) and Levämäki et al. (2014), it missed on average by 2% for seven simple insulators, 4% for ten nonmagnetic transition metals and 7% for five soft metals. r²SCAN missed by 3, 8 and 6%. VASP gives the exchange and correlation energies, or our DFT code for a soft metal, and in a check the other repeats them. Our own scripts choose the cells, combine and extrapolate the runs, and fit the curve.", "caveats": ["The correlation of the outer core of aluminium is left out. In our earlier tests, on PBE's orbitals, that left the volume too large by 0.7% in AlP, 1.1% in AlN and 2.5% in AlAs, and the error allows for it.", "The error is judged from the energies' scatter and their changes with the settings, and from the error of the volume, on which a modulus depends steeply. It leaves out the RPA's own error."]}, "notes": ["VASP calculated the energy by the RPA, with exact exchange, on r²SCAN's orbitals, at 10.86, 12.00, 13.26, 14.66 and 16.20 Å³ per atom.", "The correlation of the outer core of aluminium is left out. In our earlier tests, on PBE's orbitals, that left the volume too large by 0.7% in AlP, 1.1% in AlN and 2.5% in AlAs, and the error allows for it.", "The error is judged from the energies' scatter and their changes with the settings, and from the error of the volume, on which a modulus depends steeply. It leaves out the RPA's own error. The calculations went as far as 216 k-points."], "structure": {"cell": {"a": 2.982}, "sites": [["Ru", "1a", 0, 0, 0], ["Al", "1b", 0.5, 0.5, 0.5]], "relaxed_in": "r²SCAN", "starting_structure": "a measured one from the Crystallography Open Database"}, "values": {"bulk_modulus_by_the_RPA_in_GPa": 207}, "notes_on_the_results": {"notes": ["Bulk modulus by the RPA: 207 ± 17 GPa, at zero pressure and without vibrations. That is at 13.48 Å³ per atom, where its energy is least.", "From the same cells r²SCAN gives 221 GPa, at its own 13.26 Å³ per atom, and 205 at the RPA's volume. The two methods' own moduli differ by no more than the error, so this doesn't settle which is the larger.", "At those volumes the RPA's energy lies 484, 120, 0, 59 and 245 meV per atom above the lowest of them, and r²SCAN's figures are 427, 99, 0, 85 and 313.", "r²SCAN's curve is scaled and tilted to fit the RPA's energies, which scatter about it by 6.8 meV per atom. The symmetry is kept, so nothing here tests whether the crystal is stable."], "on_the_method": {"uncertainty_of_the_calculation": {"bulk modulus": "16 GPa"}}}, "run_times": {"this_calculation": ["Our DFT code, r²SCAN relaxation in a fixed cell, 5 runs (2 atoms, 8,788 k-points, 1 step): 3 to 8 s each on 4 vCPUs, summing to 28 s."]}}